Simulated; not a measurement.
{"formula": "Y2O2Te", "space_group": "I4/mmm", "property": "point defect", "of": {"defect": "interstitial H"}, "method": {"name": "HSE06 supercell at one k-point, with the atoms held where r²SCAN left them after a search in PBEsol, and corrected for its size", "program": "VASP 6.6.1, with our DFT code for the band gap and the permittivities, and pydefect 0.10.1 for the correction", "known_error": "Hydrogen's levels were 0.09 eV from measured ones on average in eight semiconductors."}, "notes": ["Charges from +1 to −1 were calculated, in a supercell of 60 atoms whose images lie 11.1 Å apart. There, at one mean-value k-point, away from Γ, VASP relaxed eleven defect structures with PBEsol, and then, with r²SCAN, the best at each charge that the defect held. A relaxation stops, often at its first step in the second functional, once it is predicted to gain under 4 meV more in the first or 8 meV in the second, and that gain is counted. One that runs out of steps may have up to 50 meV left. The size correction (after Kumagai and Oba) uses a static permittivity of 14 to 28 by axis.", "Only its likeliest places were calculated, so a lower one may have been missed. Only the nearest neighbours are listed, so longer bonds may be left out.", "The remaining notes are on the crystal's structure and ground state.", "The gap in r²SCAN is typically 20 to 30% too narrow, by our tests."], "values": {"host_band_gap_eV": 1.65, "stable_charges": [1, -1], "transition_levels": [{"charges": "+1/-1", "above_valence_band_eV": 0.53, "below_conduction_band_eV": 1.12}]}, "structure": {"cell": {"a": 3.924, "c": 12.464}, "sites": [["Y", "4e", 0, 0, 0.3367], ["O", "4d", 0, 0.5, 0.25], ["Te", "2a", 0, 0, 0]], "relaxed_in": "r²SCAN", "starting_structure": "a calculated one from the Materials Project"}, "ground_state": {"method": "r²SCAN", "program": "our DFT code", "energy_above_hull_meV_per_atom": 0, "magnetic_order": "none"}, "notes_on_the_results": {"notes": ["VASP then ran HSE06 on two of the defect's structures and on the perfect cell, with the atoms held. Those are the states that were stable in r²SCAN or might become so, and the hybrid hasn't tested any other charge. The valence-band top is the perfect cell's highest level, moved by r²SCAN's step from its k-point to the true top, and the gap of 1.7 eV is HSE06's by our DFT code. These values leave out spin–orbit coupling, which narrows the ground state's gap by 0.02 eV.", "As the Fermi level rises through the gap, the defect's charge goes from +1 to −1. (+1/−1) lies 0.53 eV above the valence-band top and 1.12 eV below the conduction-band bottom. It takes more than one electron at once (negative U), and there the charge 0 lies 0.52 eV higher by a hydrogen-like estimate.", "Counting from the valence-band top, the study from r²SCAN's energies, in the same gap, has (+1/−1) at 0.50 eV.", "At a charge of +1, it has 1 Te at 1.78 Å. At a charge of −1, it has 2 Y at 2.00 Å."]}, "run_times": {"this_property": ["Our DFT code, r²SCAN single point (5 atoms, 100 k-points): 4 s on 4 vCPUs (AMD EPYC).", "Our DFT code, HSE06 single point with band energies (5 atoms, 147 k-points, bands at 4 k-points): 6.1 min on 16 vCPUs (AMD EPYC).", "Our DFT code, r²SCAN single point with band energies (5 atoms, 243 k-points, bands at 4 k-points): 5 s on 4 vCPUs (AMD EPYC).", "Our DFT code, r²SCAN DFPT Γ-point phonons, permittivity and Born charges with their ground state (5 atoms, 147 k-points, further k-points of its own for the field's response): 34 s on 4 vCPUs (AMD EPYC).", "pydefect, finite-size charge corrections, 13 runs: 2 to 7 s each on 4 vCPUs, summing to 47 s.", "Its runs, timed or not, include those on the perfect crystal, and the semilocal search for the defect's structures."]}}